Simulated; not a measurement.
{"material": "amorphous SiO₂/largely crystalline HfO₂ with an oxide layer of 75% Y and 25% W", "family": "dipole layers between amorphous silica and largely crystalline hafnia", "design": {"dopant": "Y", "codopant": "W", "share": 25}, "added_cations_1e14_per_cm2": {"W": 1.81, "Y": 5.44}, "method": "Learned potentials made this structure. NEP89 quenched the two films, and PET-MAD relaxed them, and then, with every mass set to 25 u, melted the middle of the stack at 5000 K, held it at 3200 K for 4.5 ps, cooled it to 1400 K in 9 ps and then to 100 K, and relaxed it. r²SCAN at 500 eV (PAW, Γ point, dipole correction) then relaxed it for up to 12 steps, towards 0.12 eV/Å. Atoms tagged 0 stayed where the potentials put them, and those tagged 2 moved as one body. The undoped stacks' and crystalline oxides' values were calculated beforehand in the DFT code, with the same PAW files. A threshold shift is the vacuum step of a blank, which is the same stack with a layer of HfO₂, less this stack's.", "check_against_measurements": "This method missed its check: for six elements, differences between mean shifts were 0.32 V off, where 0.25 was allowed and predicting no change gives 0.44. That supports a large change's direction, and not its size. The other quantities are unchecked. No measured shift was compared for W. Measured with Y alone, in other stacks: −0.14 V for 0.1 nm of its oxide, and −0.22 V for 0.7 nm (Zheng et al., IEEE Transactions on Electron Devices, 2022).", "limits": "There is no silicon channel, gate metal or fixed charge, and the layer was put at the interface by hand. The potentials have no explicit long-range electrostatics. PET-MAD's energies favour large dipoles more than r²SCAN's do, so it probably exaggerates differences between layers. The slab's free faces can set its gap. The melt's height is fixed by an assumed volume for each oxide, which the added thickness mostly repeats.", "note": "This is one small glass. Its step scatters from glass to glass by 0.6 to 1.2 V, depending on the layer, so only the mean of many is a prediction. A state's shares are as the DFT code divides it among the atoms, and another division would give other shares.", "zero_of_the_shifts": "The blank only adds HfO₂ to HfO₂, which should shift nothing, yet its vacuum step lies 0.26 ± 0.05 V from that of the stack with no layer, for an unknown cause. So the zero of these shifts is unsure by about that much, and those from the blank were mostly more negative than the measured ones.", "threshold_shift_of_all_cells_V": {"mean": -0.401, "standard_error": 0.072, "cells": 128, "mean_from_the_stack_with_no_layer": -0.137}, "r2SCAN": {"vacuum_step_hafnia_less_silica_eV": -0.367, "slab_gap_eV": 3.072, "highest_filled_state_shares": {"O": 0.96, "Si": 0.0, "Hf": 0.04, "W": 0.0, "Y": 0.0}, "lowest_empty_state_shares": {"O": 0.41, "Si": 0.0, "Hf": 0.04, "W": 0.53, "Y": 0.01}, "threshold_shift_V": -1.126, "largest_force_left_eV_per_angstrom": 0.923, "dopants": {"W": {"effective_coordination_number": 4.69, "oxygen_bond_angstrom": 1.837, "share_of_its_oxygens_on_Si": 0.0, "share_of_its_oxygens_on_Hf": 0.7}, "Y": {"effective_coordination_number": 5.18, "oxygen_bond_angstrom": 2.25, "share_of_its_oxygens_on_Si": 0.17, "share_of_its_oxygens_on_Hf": 0.83}}, "Si_O_Si_bridges": 45, "oxygens_on_one_Si": 6, "O_O_bonds": 0}, "HSE06_on_that_structure": {"vacuum_step_hafnia_less_silica_eV": -0.455, "slab_gap_eV": 4.142}, "structure_from_the_learned_potentials": {"cell_angstrom": [10.5, 10.5, 30.0], "elements": "O Si Si O O Si Si O O Si O O Si O O O O O Si O O O O O O O O O Si O O Si O O O Si Si O O O Si O O O Si O O Si O O Si Si Si O Si O O O O Si O O Si Si Si O Si Si O O O O Hf Hf O Hf Hf O O O Hf Hf O O O O O O O O O O Hf O O O Hf Hf Hf O O O O O O Hf O Hf O O O O O O O O O Hf Hf Hf O O O Hf O O O Hf O O Hf Hf Hf O O Hf O O Hf O O Hf O Hf O W O Y O O O Y Y O O O O Y O O Y O O W O Y O", "tags": "10001011111010010011000010101010111011110000100001011100011010100010011012111211221212221212222112122111222112121122222121111112121121222211112211111111111111111111111", "positions_angstrom": [[10.337, 0.169, 10.114], [2.773, 7.508, 6.313], [5.548, 6.995, 7.117], [3.584, 1.217, 8.058], [3.004, 0.923, 10.703], [3.217, 6.475, 8.823], [10.117, 5.358, 10.885], [1.645, 3.984, 17.737], [3.585, 1.161, 13.222], [4.893, 0.162, 13.216], [7.687, 2.627, 9.451], [2.497, 7.604, 7.912], [2.616, 1.741, 12.08], [8.548, 8.969, 6.155], [0.393, 4.509, 6.891], [0.11, 9.374, 12.366], [6.854, 7.806, 7.629], [10.115, 5.268, 9.254], [3.59, 1.877, 9.534], [2.725, 8.694, 14.706], [9.142, 8.653, 8.725], [6.147, 5.694, 6.355], [2.276, 0.732, 5.925], [8.913, 0.657, 7.692], [0.957, 4.573, 11.252], [10.33, 0.14, 5.547], [1.012, 1.404, 12.275], [8.212, 4.478, 7.598], [10.351, 0.384, 11.736], [4.796, 1.503, 5.775], [8.841, 4.653, 11.603], [2.027, 4.667, 6.845], [3.123, 5.854, 10.419], [8.855, 0.91, 12.147], [2.62, 3.174, 9.602], [0.05, 9.358, 9.145], [6.205, 3.328, 9.622], [5.386, 0.102, 14.725], [7.669, 9.068, 12.087], [2.167, 7.693, 12.359], [6.69, 4.342, 7.056], [7.545, 0.778, 5.431], [4.416, 7.71, 6.16], [2.776, 3.269, 6.435], [7.487, 0.063, 11.619], [5.593, 3.934, 8.198], [2.401, 5.958, 5.877], [9.656, 5.201, 7.707], [9.346, 6.672, 7.096], [5.08, 2.266, 10.043], [8.824, 0.057, 6.16], [2.48, 4.331, 10.764], [0.784, 8.058, 11.645], [0.979, 8.375, 10.057], [1.202, 10.078, 6.253], [2.55, 5.073, 8.333], [4.798, 6.534, 8.477], [10.18, 6.836, 11.609], [6.368, 4.46, 10.777], [6.364, 1.635, 6.188], [6.983, 6.284, 12.73], [6.475, 1.238, 7.771], [7.292, 4.834, 12.056], [3.366, 1.736, 6.542], [7.773, 1.135, 8.754], [0.888, 9.844, 7.843], [3.417, 8.053, 13.356], [8.456, 7.984, 7.421], [6.737, 3.186, 5.943], [2.977, 3.363, 12.027], [7.49, 0.136, 9.982], [1.851, 8.677, 5.659], [4.74, 5.381, 20.103], [4.653, 2.037, 24.143], [1.237, 9.584, 19.01], [8.207, 3.542, 20.402], [1.114, 0.54, 20.476], [2.902, 0.889, 24.567], [2.982, 4.954, 20.958], [9.456, 1.897, 20.329], [2.9, 9.955, 23.04], [6.405, 9.953, 23.038], [4.504, 3.586, 19.229], [4.652, 3.29, 22.561], [6.49, 4.281, 16.092], [6.405, 8.58, 24.508], [9.903, 8.579, 24.519], [8.164, 8.542, 22.556], [7.039, 6.808, 15.416], [2.9, 6.141, 24.568], [9.187, 6.917, 17.528], [4.653, 0.566, 22.752], [9.9, 4.7, 23.044], [8.152, 5.818, 22.748], [6.404, 0.888, 24.566], [2.964, 0.003, 20.92], [8.197, 0.29, 20.212], [4.652, 7.288, 24.14], [1.794, 9.294, 16.314], [1.144, 8.542, 22.556], [8.155, 3.292, 22.559], [6.841, 1.946, 19.902], [6.233, 6.338, 18.676], [6.445, 4.675, 20.929], [1.152, 0.569, 22.751], [2.899, 4.701, 23.046], [4.651, 5.815, 22.753], [2.586, 7.869, 19.046], [3.402, 8.851, 17.496], [6.404, 3.33, 24.514], [6.3, 9.203, 17.979], [8.155, 0.569, 22.748], [1.814, 5.387, 15.472], [6.306, 10.047, 20.81], [1.151, 3.291, 22.564], [2.898, 8.581, 24.508], [6.402, 6.14, 24.567], [8.155, 2.036, 24.141], [6.402, 4.702, 23.043], [6.265, 8.261, 19.592], [4.653, 8.54, 22.556], [4.51, 1.217, 18.276], [2.322, 0.725, 16.591], [0.015, 6.272, 16.008], [4.428, 5.914, 16.054], [3.166, 5.933, 18.408], [9.941, 9.937, 20.896], [8.154, 7.288, 24.139], [7.964, 9.583, 15.292], [9.898, 3.328, 24.518], [2.753, 2.182, 17.811], [5.801, 5.669, 14.449], [1.149, 7.289, 24.14], [7.278, 1.452, 16.58], [9.899, 6.136, 24.568], [9.903, 9.95, 23.041], [9.902, 0.885, 24.569], [1.15, 5.816, 22.752], [7.543, 5.749, 17.226], [0.803, 7.014, 19.673], [8.781, 0.009, 18.312], [10.007, 8.334, 18.802], [2.902, 3.33, 24.519], [1.151, 2.035, 24.146], [7.869, 4.12, 18.459], [8.764, 0.184, 16.403], [4.336, 6.75, 13.625], [6.082, 2.868, 17.858], [10.28, 9.56, 16.649], [1.853, 2.173, 19.605], [9.609, 1.444, 15.466], [8.236, 7.915, 13.711], [4.968, 10.177, 16.717], [6.891, 3.966, 13.412], [1.257, 7.493, 17.204], [10.139, 7.369, 14.551], [4.357, 9.207, 12.691], [1.188, 4.663, 19.9], [3.853, 3.419, 16.548], [8.258, 8.362, 19.745], [8.093, 3.092, 15.079], [4.316, 7.517, 20.045], [6.124, 0.703, 12.259], [3.027, 5.058, 16.751], [9.782, 4.657, 20.85], [4.695, 1.518, 20.61], [9.142, 4.794, 15.899]]}, "structure_after_r2SCAN": {"cell_angstrom": [10.5, 10.5, 30.0], "elements": "O Si Si O O Si Si O O Si O O Si O O O O O Si O O O O O O O O O Si O O Si O O O Si Si O O O Si O O O Si O O Si O O Si Si Si O Si O O O O Si O O Si Si Si O Si Si O O O O Hf Hf O Hf Hf O O O Hf Hf O O O O O O O O O O Hf O O O Hf Hf Hf O O O O O O Hf O Hf O O O O O O O O O Hf Hf Hf O O O Hf O O O Hf O O Hf Hf Hf O O Hf O O Hf O O Hf O Hf O W O Y O O O Y Y O O O O Y O O Y O O W O Y O", "tags": "10001011111010010011000010101010111011110000100001011100011010100010011012111211221212221212222112122111222112121122222121111112121121222211112211111111111111111111111", "positions_angstrom": [[10.322, 0.148, 10.137], [2.773, 7.508, 6.313], [5.548, 6.995, 7.117], [3.584, 1.217, 8.058], [2.942, 0.9, 10.651], [3.217, 6.475, 8.823], [10.145, 5.319, 10.868], [1.724, 3.229, 17.686], [3.598, 1.007, 13.125], [4.9, 0.014, 13.173], [7.704, 2.615, 9.435], [2.497, 7.604, 7.912], [2.607, 1.679, 12.067], [8.548, 8.969, 6.155], [0.393, 4.509, 6.891], [0.183, 9.326, 12.38], [6.854, 7.806, 7.629], [10.115, 5.268, 9.254], [3.601, 1.855, 9.536], [2.994, 8.44, 14.793], [9.142, 8.653, 8.725], [6.147, 5.694, 6.355], [2.276, 0.732, 5.925], [8.913, 0.657, 7.692], [0.987, 4.542, 11.24], [10.33, 0.14, 5.547], [0.996, 1.377, 12.279], [8.212, 4.478, 7.598], [10.36, 0.322, 11.768], [4.796, 1.503, 5.775], [8.879, 4.578, 11.538], [2.027, 4.667, 6.845], [3.135, 5.846, 10.418], [8.841, 0.812, 12.19], [2.691, 3.189, 9.601], [0.05, 9.358, 9.145], [6.198, 3.272, 9.577], [5.398, 0.062, 14.669], [7.822, 8.891, 11.956], [2.173, 7.597, 12.413], [6.69, 4.342, 7.056], [7.545, 0.778, 5.431], [4.416, 7.71, 6.16], [2.776, 3.269, 6.435], [7.527, -0.111, 11.584], [5.593, 3.934, 8.198], [2.401, 5.958, 5.877], [9.656, 5.201, 7.707], [9.346, 6.672, 7.096], [5.106, 2.193, 10.037], [8.824, 0.057, 6.16], [2.519, 4.315, 10.781], [0.835, 8.017, 11.641], [1.019, 8.394, 10.058], [1.202, 10.078, 6.253], [2.55, 5.073, 8.333], [4.798, 6.534, 8.477], [10.201, 6.817, 11.525], [6.369, 4.454, 10.646], [6.364, 1.635, 6.188], [6.919, 6.061, 12.619], [6.475, 1.238, 7.771], [7.309, 4.664, 11.936], [3.366, 1.736, 6.542], [7.773, 1.135, 8.754], [0.888, 9.844, 7.843], [3.514, 7.843, 13.345], [8.456, 7.984, 7.421], [6.737, 3.186, 5.943], [2.985, 3.301, 12.032], [7.513, 0.114, 9.96], [1.851, 8.677, 5.659], [4.794, 4.537, 19.834], [4.695, 0.922, 23.763], [1.102, 9.094, 18.552], [8.273, 2.616, 20.014], [1.016, -0.164, 20.195], [2.944, -0.227, 24.187], [3.04, 3.98, 20.618], [9.685, 0.92, 20.025], [2.942, 8.839, 22.66], [6.447, 8.838, 22.658], [4.546, 2.899, 18.759], [4.695, 2.175, 22.181], [6.529, 3.668, 15.759], [6.447, 7.465, 24.128], [9.945, 7.464, 24.139], [8.206, 7.427, 22.176], [7.116, 6.238, 15.295], [2.943, 5.026, 24.188], [9.266, 6.103, 17.356], [4.695, -0.55, 22.372], [9.942, 3.584, 22.664], [8.194, 4.703, 22.368], [6.446, -0.227, 24.186], [2.828, -1.364, 20.504], [8.222, -0.631, 19.872], [4.694, 6.172, 23.76], [1.716, 8.791, 16.343], [1.187, 7.426, 22.176], [8.197, 2.177, 22.179], [6.926, 1.054, 19.598], [6.341, 5.468, 18.421], [6.508, 3.677, 20.563], [1.194, -0.546, 22.371], [2.941, 3.586, 22.666], [4.693, 4.7, 22.373], [2.705, 7.439, 19.144], [3.344, 8.265, 17.519], [6.446, 2.214, 24.134], [6.168, 8.332, 17.492], [8.197, -0.547, 22.368], [1.826, 4.726, 15.367], [6.298, 9.133, 20.426], [1.194, 2.175, 22.184], [2.94, 7.466, 24.128], [6.444, 5.025, 24.187], [8.197, 0.92, 23.762], [6.444, 3.586, 22.663], [6.279, 7.423, 19.108], [4.696, 7.425, 22.176], [4.706, 0.436, 17.901], [2.33, 0.174, 16.452], [0.031, 5.657, 15.745], [4.436, 5.329, 15.914], [3.075, 5.311, 18.239], [10.004, 8.929, 20.51], [8.196, 6.172, 23.759], [7.84, 9.076, 15.019], [9.94, 2.212, 24.138], [2.926, 1.551, 17.686], [5.803, 5.225, 14.338], [1.191, 6.173, 23.761], [7.46, 1.014, 16.151], [9.941, 5.021, 24.189], [9.945, 8.834, 22.662], [9.944, -0.231, 24.189], [1.192, 4.701, 22.373], [7.659, 4.96, 16.953], [0.892, 6.488, 19.527], [8.649, -0.519, 17.933], [10.102, 7.636, 18.515], [2.944, 2.215, 24.139], [1.194, 0.919, 23.766], [7.962, 3.274, 18.126], [8.786, -0.34, 16.043], [4.389, 6.508, 13.549], [6.122, 2.136, 17.427], [10.2, 8.948, 16.309], [2.466, 1.097, 19.563], [9.7, 0.795, 14.995], [8.288, 7.528, 13.518], [4.835, 9.362, 16.295], [6.916, 3.654, 13.152], [1.12, 6.914, 16.97], [10.15, 6.784, 14.303], [4.43, 9.025, 12.668], [1.215, 4.327, 19.637], [3.861, 2.796, 16.263], [8.231, 7.743, 19.26], [8.189, 2.498, 14.623], [4.454, 6.659, 19.784], [6.154, 0.5, 12.217], [3.069, 4.412, 16.624], [9.863, 3.686, 20.502], [4.782, 0.537, 20.231], [9.205, 4.132, 15.567]]}, "run_times": ["melt and quench of 2 cells with the learned potential PET-MAD, 64 runs (167 atoms): 2,083 to 6,681 s each on 4 vCPUs (AMD EPYC, Intel Xeon).", "r²SCAN relaxation, 128 runs (167 atoms): 107 to 625 s each on 16 vCPUs (AMD EPYC, Intel Xeon).", "HSE06 single point, 4 runs (167 atoms): 434 to 575 s each on 16 vCPUs (AMD EPYC)."]}